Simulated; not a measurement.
{"series": "A free film of a compound in the phase layered hexagonal (P6₃/mmc) with (0001) faces, 5 layers of cations thick, at its crystal's own lattice, bare", "what_changes": "the compound", "about": "These values are gathered from the members' own records, and the series may have further members that aren't given here. A pair of members is compared in the methods that have both. The methods disagree on it if two put it in opposite orders, each by more than any stated margin, and it's otherwise too close to tell if one is within that margin. Signs are counted likewise. A percentage is null where the mean size is within the margin. Agreement between methods doesn't show that they're right.", "quantities": [{"quantity": "the mean surface energy of its two faces, in J/m²", "methods_and_checks": ["Single points, in VASP unless another code is named, on r²SCAN+rVV10 structures that the learned potential PET-MAD searched, at 0 K with static nuclei. One-shot HSE06 is HSE06's energy and levels on r²SCAN+rVV10's orbitals, without self-consistency. r²SCAN+rVV10's bare surface energies, as means over Wulff shapes, against 17 measured on oxides, nearly all by calorimetry on powders: 28% off on average (our mark is 25%), and 7 are too large in size; the changes between them are 79% off (mark 50%), and 37 of 49 go the right way. This missed our marks. The measurements disagree too: monoclinic ZrO2 has 3.45 J/m² by its heat of solution (Radha et al., 2009), and 1.93 by that of adsorbing water (Drazin and Castro, 2015). r²SCAN+rVV10's shifts of the outer atoms, against 18 from diffraction on TiO2, Al2O3, MgO and ZnO: 64% off on average (our mark is 40%), and 12 are too large in size; 16 of 18 have the right sign. This missed our marks. A search with twice the effort, from another seed, found a lower form, by over 0.02 J/m², in 0 of 40 bare films that keep their phase. The largest gain was 0.00 J/m², or 0% of their mean surface energy. The records give the forms so found, but a film with no such start may have missed as much."], "members": [{"member": "AlN", "r²SCAN+rVV10": 1.175, "r²SCAN": 0.963, "PBEsol": 0.957, "LDA": 1.114, "one-shot HSE06": 0.887, "HSE06": 0.885}, {"member": "GaN", "r²SCAN+rVV10": 0.639, "r²SCAN": 0.409, "PBEsol": 0.397, "LDA": 0.529, "one-shot HSE06": 0.318, "HSE06": 0.318}, {"member": "ZnO", "r²SCAN+rVV10": 0.738, "r²SCAN": 0.54, "PBEsol": 0.468, "LDA": 0.653, "one-shot HSE06": 0.377, "HSE06": 0.377}], "agreement": {"margin": 0.02, "all methods": {"on_each_member's_sign": {"agree": 3, "disagree": 0}, "on_each_pair's_order": {"agree": 3, "disagree": 0}}, "r²SCAN against r²SCAN+rVV10": {"on_each_member's_sign": {"agree": 3, "disagree": 0}, "on_each_pair's_order": {"agree": 3, "disagree": 0}, "mean_difference": -0.213, "mean_absolute_difference_as_percent_of_the_mean_size": 25.1, "mean_absolute_difference_in_changes_between_members_as_percent_of_their_mean_size": 6.0}, "PBEsol against r²SCAN+rVV10": {"on_each_member's_sign": {"agree": 3, "disagree": 0}, "on_each_pair's_order": {"agree": 3, "disagree": 0}, "mean_difference": -0.243, "mean_absolute_difference_as_percent_of_the_mean_size": 28.6, "mean_absolute_difference_in_changes_between_members_as_percent_of_their_mean_size": 9.7}, "LDA against r²SCAN+rVV10": {"on_each_member's_sign": {"agree": 3, "disagree": 0}, "on_each_pair's_order": {"agree": 3, "disagree": 0}, "mean_difference": -0.0853, "mean_absolute_difference_as_percent_of_the_mean_size": 10.0, "mean_absolute_difference_in_changes_between_members_as_percent_of_their_mean_size": 9.1}, "one-shot HSE06 against r²SCAN+rVV10": {"on_each_member's_sign": {"agree": 3, "disagree": 0}, "on_each_pair's_order": {"agree": 3, "disagree": 0}, "mean_difference": -0.323, "mean_absolute_difference_as_percent_of_the_mean_size": 38.0, "mean_absolute_difference_in_changes_between_members_as_percent_of_their_mean_size": 13.6}, "HSE06 against r²SCAN+rVV10": {"on_each_member's_sign": {"agree": 3, "disagree": 0}, "on_each_pair's_order": {"agree": 3, "disagree": 0}, "mean_difference": -0.324, "mean_absolute_difference_as_percent_of_the_mean_size": 38.1, "mean_absolute_difference_in_changes_between_members_as_percent_of_their_mean_size": 13.2}}}, {"quantity": "the film's energy over the compound's usual crystal, in meV per cation", "methods_and_checks": ["Single points, in VASP unless another code is named, on r²SCAN+rVV10 structures that the learned potential PET-MAD searched, at 0 K with static nuclei. One-shot HSE06 is HSE06's energy and levels on r²SCAN+rVV10's orbitals, without self-consistency. r²SCAN+rVV10's bare surface energies, as means over Wulff shapes, against 17 measured on oxides, nearly all by calorimetry on powders: 28% off on average (our mark is 25%), and 7 are too large in size; the changes between them are 79% off (mark 50%), and 37 of 49 go the right way. This missed our marks. The measurements disagree too: monoclinic ZrO2 has 3.45 J/m² by its heat of solution (Radha et al., 2009), and 1.93 by that of adsorbing water (Drazin and Castro, 2015). r²SCAN+rVV10's shifts of the outer atoms, against 18 from diffraction on TiO2, Al2O3, MgO and ZnO: 64% off on average (our mark is 40%), and 12 are too large in size; 16 of 18 have the right sign. This missed our marks. A search with twice the effort, from another seed, found a lower form, by over 0.02 J/m², in 0 of 40 bare films that keep their phase. The largest gain was 0.00 J/m², or 0% of their mean surface energy. The records give the forms so found, but a film with no such start may have missed as much."], "members": [{"member": "AlN", "r²SCAN+rVV10": 486.6, "r²SCAN": 446.9, "PBEsol": 407.3, "LDA": 438.3, "one-shot HSE06": 434.6, "HSE06": 434.7}, {"member": "GaN", "r²SCAN+rVV10": 643.1, "r²SCAN": 595.2, "PBEsol": 565.2, "LDA": 612.4, "one-shot HSE06": 570.2, "HSE06": 568.8}, {"member": "ZnO", "r²SCAN+rVV10": 293.2, "r²SCAN": 254.8, "PBEsol": 240.8, "LDA": 288.6, "one-shot HSE06": 225.5, "HSE06": 227.4}], "agreement": {"margin": 3.0, "all methods": {"on_each_member's_sign": {"agree": 3, "disagree": 0}, "on_each_pair's_order": {"agree": 3, "disagree": 0}}, "r²SCAN against r²SCAN+rVV10": {"on_each_member's_sign": {"agree": 3, "disagree": 0}, "on_each_pair's_order": {"agree": 3, "disagree": 0}, "mean_difference": -42.0, "mean_absolute_difference_as_percent_of_the_mean_size": 8.9, "mean_absolute_difference_in_changes_between_members_as_percent_of_their_mean_size": 2.7}, "PBEsol against r²SCAN+rVV10": {"on_each_member's_sign": {"agree": 3, "disagree": 0}, "on_each_pair's_order": {"agree": 3, "disagree": 0}, "mean_difference": -69.9, "mean_absolute_difference_as_percent_of_the_mean_size": 14.7, "mean_absolute_difference_in_changes_between_members_as_percent_of_their_mean_size": 7.7}, "LDA against r²SCAN+rVV10": {"on_each_member's_sign": {"agree": 3, "disagree": 0}, "on_each_pair's_order": {"agree": 3, "disagree": 0}, "mean_difference": -27.9, "mean_absolute_difference_as_percent_of_the_mean_size": 5.9, "mean_absolute_difference_in_changes_between_members_as_percent_of_their_mean_size": 12.5}, "one-shot HSE06 against r²SCAN+rVV10": {"on_each_member's_sign": {"agree": 3, "disagree": 0}, "on_each_pair's_order": {"agree": 3, "disagree": 0}, "mean_difference": -64.2, "mean_absolute_difference_as_percent_of_the_mean_size": 13.5, "mean_absolute_difference_in_changes_between_members_as_percent_of_their_mean_size": 6.0}, "HSE06 against r²SCAN+rVV10": {"on_each_member's_sign": {"agree": 3, "disagree": 0}, "on_each_pair's_order": {"agree": 3, "disagree": 0}, "mean_difference": -64.0, "mean_absolute_difference_as_percent_of_the_mean_size": 13.5, "mean_absolute_difference_in_changes_between_members_as_percent_of_their_mean_size": 6.4}}}, {"quantity": "the film's gap, in eV", "methods_and_checks": ["Single points, in VASP unless another code is named, on r²SCAN+rVV10 structures that the learned potential PET-MAD searched, at 0 K with static nuclei. One-shot HSE06 is HSE06's energy and levels on r²SCAN+rVV10's orbitals, without self-consistency. The crystals' ionisation energies in HSE06, one-shot or self-consistent, against 9 from photoemission on oxides and GaN: 7% off on average (our mark is 10%), and 3 are too large in size; the changes between them are 71% off (mark 50%), and 24 of 27 go the right way. This missed our marks. A search with twice the effort, from another seed, found a lower form, by over 0.02 J/m², in 0 of 40 bare films that keep their phase. The largest gain was 0.00 J/m², or 0% of their mean surface energy. The records give the forms so found, but a film with no such start may have missed as much. One-shot gaps are wider than self-consistent ones by 10% in TiO2, 32% in CeO2, and within 5% of them in our other compounds that had both."], "members": [{"member": "AlN", "r²SCAN+rVV10": 4.12, "one-shot HSE06": 4.77, "HSE06": 4.76}, {"member": "GaN", "r²SCAN+rVV10": 2.09, "one-shot HSE06": 2.9, "HSE06": 2.93}, {"member": "ZnO", "r²SCAN+rVV10": 1.66, "one-shot HSE06": 3.02, "HSE06": 2.94}], "agreement": {"margin": 0.05, "all methods": {"on_each_member's_sign": {"agree": 3, "disagree": 0}, "on_each_pair's_order": {"agree": 2, "disagree": 1}}, "one-shot HSE06 against r²SCAN+rVV10": {"on_each_member's_sign": {"agree": 3, "disagree": 0}, "on_each_pair's_order": {"agree": 2, "disagree": 1}, "mean_difference": 0.94, "mean_absolute_difference_as_percent_of_the_mean_size": 35.8, "mean_absolute_difference_in_changes_between_members_as_percent_of_their_mean_size": 28.9}, "HSE06 against r²SCAN+rVV10": {"on_each_member's_sign": {"agree": 3, "disagree": 0}, "on_each_pair's_order": {"agree": 2, "disagree": 0, "too_close_to_tell": 1}, "mean_difference": 0.92, "mean_absolute_difference_as_percent_of_the_mean_size": 35.1, "mean_absolute_difference_in_changes_between_members_as_percent_of_their_mean_size": 26.0}}}, {"quantity": "the crystal's ionisation energy through the film's faces, as their mean, in eV", "methods_and_checks": ["Single points, in VASP unless another code is named, on r²SCAN+rVV10 structures that the learned potential PET-MAD searched, at 0 K with static nuclei. One-shot HSE06 is HSE06's energy and levels on r²SCAN+rVV10's orbitals, without self-consistency. The crystals' ionisation energies in HSE06, one-shot or self-consistent, against 9 from photoemission on oxides and GaN: 7% off on average (our mark is 10%), and 3 are too large in size; the changes between them are 71% off (mark 50%), and 24 of 27 go the right way. This missed our marks. A search with twice the effort, from another seed, found a lower form, by over 0.02 J/m², in 0 of 40 bare films that keep their phase. The largest gain was 0.00 J/m², or 0% of their mean surface energy. The records give the forms so found, but a film with no such start may have missed as much. One-shot gaps are wider than self-consistent ones by 10% in TiO2, 32% in CeO2, and within 5% of them in our other compounds that had both."], "members": [{"member": "AlN", "r²SCAN+rVV10": 5.02, "one-shot HSE06": 5.58, "HSE06": 5.46}, {"member": "GaN", "r²SCAN+rVV10": 5.0, "one-shot HSE06": 5.46, "HSE06": 5.3}, {"member": "ZnO", "r²SCAN+rVV10": 5.69, "one-shot HSE06": 6.69, "HSE06": 6.36}], "agreement": {"margin": 0.05, "all methods": {"on_each_member's_sign": {"agree": 3, "disagree": 0}, "on_each_pair's_order": {"agree": 2, "disagree": 0, "too_close_to_tell": 1}}, "one-shot HSE06 against r²SCAN+rVV10": {"on_each_member's_sign": {"agree": 3, "disagree": 0}, "on_each_pair's_order": {"agree": 2, "disagree": 0, "too_close_to_tell": 1}, "mean_difference": 0.673, "mean_absolute_difference_as_percent_of_the_mean_size": 12.9, "mean_absolute_difference_in_changes_between_members_as_percent_of_their_mean_size": 78.3}, "HSE06 against r²SCAN+rVV10": {"on_each_member's_sign": {"agree": 3, "disagree": 0}, "on_each_pair's_order": {"agree": 2, "disagree": 0, "too_close_to_tell": 1}, "mean_difference": 0.47, "mean_absolute_difference_as_percent_of_the_mean_size": 9.0, "mean_absolute_difference_in_changes_between_members_as_percent_of_their_mean_size": 53.6}}}, {"quantity": "the mean surface stress, in N/m", "methods_and_checks": ["Single points, in VASP unless another code is named, on r²SCAN+rVV10 structures that the learned potential PET-MAD searched, at 0 K with static nuclei. One-shot HSE06 is HSE06's energy and levels on r²SCAN+rVV10's orbitals, without self-consistency. It hasn't been checked against measurements. A search with twice the effort, from another seed, found a lower form, by over 0.02 J/m², in 0 of 40 bare films that keep their phase. The largest gain was 0.00 J/m², or 0% of their mean surface energy. The records give the forms so found, but a film with no such start may have missed as much."], "members": [{"member": "AlN", "r²SCAN+rVV10": 4.57}, {"member": "GaN", "r²SCAN+rVV10": 2.18}, {"member": "ZnO", "r²SCAN+rVV10": 2.85}]}]}